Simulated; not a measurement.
{"formula": "Ru2I3Br3", "space_group": "Pm", "property": "band gap", "method": {"name": "HSE06, without phonons or spin–orbit coupling, but for the values that name the coupling", "program": "dft", "known_error": "In our tests on 13 compounds of Ru, Rh or Os without moments, to which it gave under 2.3 eV, HSE06's gap was always wider than the measured one, by 0.35 eV on average."}, "notes": ["HSE06's band edges were sought on its k-mesh, at points where the ground state's bands lie at or near their edges, and where its own levels pointed to a narrower gap. So a place that symmetry doesn't fix is usually taken from those bands, and is only rough.", "The change that spin–orbit coupling makes to the gap is from HSE06 made self-consistent with it.", "Coordinates of k are in the reciprocal axes of the conventional cell."], "caution": "The crystal's structure or ground state is in some doubt; see the notes after the results.", "structure": {"cell": {"a": 6.656, "b": 6.01, "c": 6.795, "beta": 118.68}, "sites": [["Ru", "2c", 0, 0.2755, 0], ["I", "1a", 0.0133, 0, 0.6938], ["I", "1a", 0.3177, 0, 0.3097], ["I", "1b", 0.6612, 0.5, 0.675], ["Br", "1a", 0.7128, 0, 0.0067], ["Br", "1b", 0.3099, 0.5, 0.9981], ["Br", "1b", 0.9828, 0.5, 0.3014]], "relaxed_in": "r²SCAN+rVV10", "starting_structure": "a calculated one from the Open Quantum Materials Database"}, "values": {"band_gap_eV": 0.82, "gap_type": "indirect", "valence_top_at": "near k = (0.27, 0, −0.25)", "conduction_bottom_at": "zone-boundary point k = (0, 0.5, 0)", "least_direct_gap_eV": 0.91, "least_direct_gap_at": "near k = (0, 0.47, 0)", "band_gap_with_spin_orbit_eV": 0.83, "least_direct_gap_with_spin_orbit_eV": 0.89}, "ground_state": {"method": "r²SCAN+rVV10", "program": "dft", "energy_above_hull_meV_per_atom": 6, "band_gap_eV": 0.0, "band_gap_with_spin_orbit_eV": 0.0, "magnetic_order": "none"}, "notes_on_the_results": {"notes": ["The structure was relaxed as a metal's, since r²SCAN+rVV10 leaves it no gap.", "The remaining notes are on the crystal's structure and ground state.", "The ground state's bands, in r²SCAN+rVV10, touch or overlap only slightly, and that functional can close a real gap.", "Spin–orbit coupling takes the ground state's density of states at the Fermi level from 0.18 to 0.00 per eV per atom."]}, "run_times": {"this_property": ["HSE06 single point with band energies, 9 runs (8 atoms): from 15 s (3×3×3 k-mesh, bands at 6 k-points) to 64 s (64 k-points, bands at 10 k-points) on 16 vCPUs, summing to 4.6 min.", "HSE06 single point, 3 runs (8 atoms): from 10 s (48 k-points) to 30 s (64 k-points) on 16 vCPUs, summing to 53 s.", "HSE06+SOC single point with band energies, 2 runs (8 atoms, 48 k-points): 5.0 min (bands at 2 k-points) and 6.9 min (bands at 5 k-points) on 16 vCPUs (Intel Xeon).", "Together these used 4.6 vCPU-hours."]}}